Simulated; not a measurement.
{"formula": "K3CdF6", "space_group": "P-1", "property": "magnetic ground state among collinear orders", "method": {"name": "r²SCAN", "program": "dft", "known_error": "On oxides and halides that come out as metals without a U in our tests, it told rightly whether a magnet has a net moment or is an antiferromagnet in 25 of 44, and gave moments to 32 of 38 that have no magnetic order. Its competing phases and elements may have used any of our builds. Put on one zero, their energies agreed within 0.13 meV per atom in nine of ten, but about one magnetic run in fifty ended in another state."}, "notes": ["The moments are spins alone, and a site's is that within a sphere whose radius is about 0.4 of its atom's shortest bond.", "A label such as F1 counts that element's sites, in the structure's order.", "Without a U, r²SCAN can turn an insulating oxide or halide with moments into a metal.", "r²SCAN can give a metal moments that are too large, or that the real one lacks, and can choose the wrong order."], "caution": "Some of these results are doubtful; see the notes after them.", "structure": {"cell": {"a": 6.377, "b": 5.861, "c": 6.421, "alpha": 63.99, "beta": 62.11, "gamma": 60.88}, "sites": [["K", "1a", 0, 0, 0], ["K", "2i", 0.2186, 0.2466, 0.2782], ["Cd", "1h", 0.5, 0.5, 0.5], ["F", "2i", 0.1963, 0.7238, 0.3367], ["F", "2i", 0.2429, 0.3275, 0.8251], ["F", "2i", 0.3725, 0.81, 0.6478]], "relaxed_in": "r²SCAN", "starting_structure": "a calculated one from the Alexandria database"}, "values": {"magnetic_order": "ferromagnetic", "kind_of_order_is_decided_in_this_method": false, "net_moment_μB_per_formula_unit": 1.0, "magnetisation_T": 0.065, "site_moments_μB": {"Cd": 0.22, "F1": 0.06, "F2": 0.13, "F3": 0.21}, "spin_polarisation_at_fermi_level_percent": -100, "whole_band_gap_of_the_insulating_spin_eV": 6.15, "list_of_orders": [{"order": "parallel spins", "energy_meV_per_magnetic_atom": 0}, {"order": "spins opposed in none of the Cd–Cd pairs at 5.86 Å, all at 6.22 Å and all at 6.42 Å", "energy_meV_per_magnetic_atom": 1.7}, {"order": "spins opposed in all of the Cd–Cd pairs at 5.86 Å, none at 6.22 Å and none at 6.42 Å", "energy_meV_per_magnetic_atom": 2.9}, {"order": "spins opposed in all of the Cd–Cd pairs at 5.86 Å, all at 6.22 Å and all at 6.42 Å", "energy_meV_per_magnetic_atom": 4.3}]}, "ground_state": {"method": "r²SCAN", "program": "dft", "energy_above_hull_meV_per_atom": 28}, "notes_on_the_results": {"notes": ["By their coarse meshes of k-points, the list's energies can be several meV off.", "The polarisation is averaged over about 0.1 eV, and is negative since it favours the minority spin.", "Another structure of this formula, one from Alexandria in space group P2_1/c, lies 8 meV per atom below the crystal.", "The magnetic order is undecided, since the lowest states are too close to rank with confidence. One of them has opposed spins and no net moment, and the values are for another.", "This is the lowest state found from 13 collinear starts. The list's distances and energies, per Cd, are from rougher runs with fewer k-points, on the structure relaxed from parallel spins. With the full k-points, and relaxed only where that promised a gain, the best other state lies 1.7 meV per Cd higher. The list leaves out further states, from +5.1 up.", "It is a half-metal, with its gap in the majority spin."]}}